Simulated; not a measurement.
{"formula": "ThNiPH", "space_group": "P4/nmm", "property": "plasma frequency and Fermi velocity", "method": {"name": "r²SCAN", "program": "The DFT code and BoltzTraP2 26.3.1", "known_error": "In our tests on 28 metals, its plasma frequencies missed the measured ones by 13% in the median and were mostly too high, most of all in the magnets Fe and FeSn, at 1.7 and 2.6 times the measured."}, "notes": ["BoltzTraP2 interpolated the bands from 15345 irreducible k-points. The sums over the Fermi surface are at 300 K, without spin–orbit coupling. The plasma frequency is Drude's, unscreened. All electrons are taken to have one mean free path λ, which isn't calculated. Correlations that make electrons heavier are left out."], "caution": "Some of these results are doubtful; see the notes after them.", "values": {"plasma_frequency_eV": 1.14, "rms_fermi_velocity_1e5_m_per_s": 2.76, "resistivity_times_mean_free_path_1e-16_ohm_m2": 121, "lowest_plasma_frequency_eV": 1.09, "highest_plasma_frequency_eV": 1.16, "resistivity_times_mean_free_path_along_best_axis_1e-16_ohm_m2": 112, "resistivity_times_mean_free_path_along_worst_axis_1e-16_ohm_m2": 145}, "structure": {"origin_choice": 2, "cell": {"a": 3.964, "c": 7.347}, "sites": [["Th", "2c", 0.25, 0.25, 0.3074], ["Ni", "2a", 0.75, 0.25, 0], ["P", "2c", 0.25, 0.25, 0.8331], ["H", "2b", 0.75, 0.25, 0.5]], "relaxed_in": "r²SCAN", "starting_structure": "a calculated one from the Alexandria database"}, "ground_state": {"method": "r²SCAN", "program": "dft", "energy_above_hull_meV_per_atom": 0, "magnetic_order": "none"}, "notes_on_the_results": {"notes": ["The plasma frequency is 1.16 eV in the ab plane and 1.09 along c, with a root mean square of 1.14. On their own k-mesh, these sums have 0.094 states per eV and atom at the Fermi level.", "The resistivity times λ is 112 × 10⁻¹⁶ Ω m² in the ab plane and 145 along c, with a harmonic mean of 121.", "In this method it has few carriers, whose number rests on a slight overlap of the bands, so these figures are only rough.", "The remaining notes are on the crystal's structure and ground state.", "The ground state's bands, in r²SCAN, touch or overlap only slightly, and that functional can close a real gap."]}, "run_times": {"this_property": ["r²SCAN single point with band energies, 2 runs (8 atoms, 384 k-points): 16 s (bands at 75 k-points) and 18 s (bands at 175 k-points) on 4 vCPUs (Intel Xeon).", "r²SCAN single point with band energies, 22 runs (8 atoms, 384 k-points): from 5 s (bands at 320 k-points) to 41 s (bands at 1,872 k-points) on 16 vCPUs, summing to 7.5 min.", "BoltzTraP2, band interpolation and Boltzmann transport, 5 runs (8 atoms, 5 bands): from 3 s (75 irreducible k-points) to 61 s (2,754 irreducible k-points) on 4 vCPUs (AMD EPYC), summing to 80 s.", "BoltzTraP2, band interpolation and Boltzmann transport, 2 runs (8 atoms, 5 bands): 4.5 min (7,488 irreducible k-points) and 21 min (15,345 irreducible k-points) on 32 vCPUs.", "Together these used 16 vCPU-hours."]}}